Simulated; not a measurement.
{"formula": "YTaRu2", "space_group": "Fm-3m", "property": "Mössbauer parameters", "of": {"nucleus": "99Ru"}, "method": {"name": "r²SCAN", "program": "dft", "known_error": "In our tests its isomer shifts missed 11 measured ones by 0.06 mm/s on average, of a range of 1.9."}, "notes": ["The parameters are for atoms at rest. Velocities are for the γ ray of 89.4 keV.", "The isomer shift is against Ru metal, from the density at the nucleus by a straight line that is fitted to the measured shifts of 11 sites. Four of those are complex ions, which we calculated in salts of our own choice.", "The values leave out spin–orbit coupling."], "values": {"sites": {"Ru": {"isomer_shift_mm_per_s": -0.11, "quadrupole_coupling_mm_per_s": 0}}}, "structure": {"cell": {"a": 6.511}, "sites": [["Y", "4a", 0, 0, 0], ["Ta", "4b", 0.5, 0.5, 0.5], ["Ru", "8c", 0.25, 0.25, 0.25]], "relaxed_in": "r²SCAN", "starting_structure": "a calculated one from the Materials Project"}, "ground_state": {"method": "r²SCAN", "program": "dft", "energy_above_hull_meV_per_atom": 87, "magnetic_order": "none"}, "notes_on_the_results": {"notes": ["By Löwdin's projections, Ru's d orbitals hold 7.41 electrons. These counts move charge from anions to cations, so they compare only between sites with like neighbours, and to about 0.03 electron.", "The remaining notes are on the crystal's structure and ground state.", "The crystal lies 87 meV per atom above another structure of this formula, one from OQMD in space group P4/mmm."]}, "run_times": {"this_property": ["r²SCAN single point with electric field gradients, 2 runs (4 atoms): 11 s (18×18×18 k-mesh) and 19 s (24×24×24 k-mesh) on 4 vCPUs (AMD EPYC).", "r²SCAN single point (4 atoms, 15×15×15 k-mesh): 10 s on 4 vCPUs (AMD EPYC).", "Together these used 2.7 vCPU-minutes."]}}